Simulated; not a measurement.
{"material": "amorphous Ta₆₀Ba₄₀ oxide", "nominal_atomic_percent": {"Ba": 13.79, "O": 65.52, "Ta": 20.69}, "how_its_cells_were_made": "The learned potential PET-MAD-S 1.6 cooled 6 melts of about 97 atoms (starting temperature 4300 to 4500 K) at 94 to 99 K/ps, with its pressure corrected to DFT's, to 45% of their starting temperature, and then to 300 K in a few ps. VASP, in r²SCAN+rVV10 without spin, then relaxed each glass's atoms and volume at 0 K. Springs kept the hot anions from pairing. So fast a quench leaves more disorder than a real glass has, and the composition may really crystallise or unmix.", "cell": "Number 2 of 6. One cell's values scatter about the glass's.", "atoms_in_the_cell": {"Ba": 13, "O": 63, "Ta": 20}, "structure": {"method": "A learned potential's quench, last relaxed in r²SCAN+rVV10 by our DFT code.", "cubic_cell_side_angstrom": 11.633, "positions_angstrom": {"Ba": [[10.3, 8.88, 3.42], [7.24, 8.38, 9.39], [10.47, 3.61, 10.81], [4.47, 6.48, 6.78], [5.15, 6.84, 1.5], [2.98, 3.98, 10.27], [6.47, 1.83, 5.24], [11.42, 0.87, 4.1], [0.74, 5.45, 7.27], [6.7, 1.55, 9.31], [3.86, 9.59, 3.79], [3.81, 10.82, 8.84], [9.7, 4.75, 3.12]], "O": [[6.98, 6.36, 11.03], [7.54, 6.22, 2.89], [1.73, 2.4, 5.64], [5.95, 10.75, 10.7], [11.44, 6.61, 3.8], [4.07, 3.61, 2.89], [6.18, 1.59, 0.29], [5.61, 9.47, 1.7], [10.42, 11.25, 9.09], [8.71, 1.33, 7.79], [0.57, 1.3, 1.2], [1.33, 4.4, 3.12], [6.54, 5.37, 5.57], [4.18, 2.79, 5.28], [7.89, 3.41, 6.69], [10.28, 7.98, 10.22], [1.78, 7.49, 5.52], [5.59, 4.28, 0.77], [9.66, 9.3, 7.95], [9.32, 1.17, 11.59], [0.97, 10.52, 8.14], [0.22, 1.32, 10.32], [0.62, 5.63, 10.52], [0.48, 8.16, 1.09], [7.14, 6.15, 8.19], [5.89, 10.89, 4.95], [11.36, 2.79, 8.24], [1.93, 10.52, 2.07], [3.35, 2.27, 0.58], [8.77, 6.55, 5.57], [8.12, 3.56, 0.67], [2.41, 11.32, 11.35], [8.29, 3.84, 9.69], [3.22, 3.92, 7.74], [6.58, 2.33, 2.72], [10.26, 2.95, 5.27], [7.41, 10.73, 7.5], [5.24, 7.38, 4.16], [2.62, 5.06, 5.13], [9.87, 4.75, 7.43], [2.26, 1.59, 3.15], [7.59, 11.51, 1.63], [10.54, 10.94, 1.81], [4.4, 0.34, 1.87], [1.35, 8.47, 10.18], [4.77, 1.32, 7.5], [9.4, 2.07, 2.7], [10.23, 5.93, 0.75], [11.61, 10.27, 11.02], [2.65, 7.22, 2.76], [4.54, 8.28, 9.16], [5.56, 3.85, 9.84], [3.66, 6.15, 11.15], [2.16, 1.26, 8.21], [7.82, 8.78, 4.18], [6.5, 8.32, 6.43], [0.32, 8.12, 7.77], [10.87, 0.74, 6.81], [3.31, 8.73, 0.12], [0.48, 10.02, 5.12], [9.05, 10.76, 5.5], [2.61, 6.41, 8.6], [3.12, 9.71, 6.53]], "Ta": [[8.08, 1.81, 1.48], [7.19, 9.84, 5.67], [5.9, 11.07, 0.9], [10.92, 0.22, 0.29], [2.61, 3.31, 4.11], [3.12, 7.46, 10.02], [5.07, 2.71, 1.53], [9.77, 2.83, 7.01], [11.35, 6.96, 11.42], [1.63, 6.26, 3.89], [1.71, 9.56, 0.39], [11.25, 9.34, 9.12], [1.37, 9.14, 6.45], [2.48, 0.76, 1.4], [6.97, 4.54, 10.83], [0.32, 0.93, 8.51], [8.04, 5.36, 6.85], [3.28, 2.32, 6.92], [9.3, 11.15, 7.36], [7.03, 6.96, 4.47]]}}, "density": {"method": "The volume that VASP's r²SCAN+rVV10 gave after the learned potential's quench.", "known_error": "It was 4% from the measured density (root mean square) in 45 oxide glasses and dense films.", "g_per_cm3": 6.76}, "thermal_conductivity": {"method": "Calculated by the harmonic theory of Allen and Feldman, in r²SCAN+rVV10 without spin, by our plane-wave PAW DFT code. That relaxed the cell's atoms again at its volume, to 0.003 eV/Å, and found its force constants by perturbation theory, at 500 eV and Γ. They were interpolated to 4×4×4 wavevectors, with the long-ranged forces of the Born charges. A mode's diffusivity sums its couplings to the others by the heat flux, and we gave that sum's delta function a Gaussian's standard deviation of 0.96 meV, which is four spacings of the lower half of the modes. The modes have Bose–Einstein statistics, and the structure is frozen at every temperature. Anharmonicity, the long free paths of sound waves, any electrons' heat and a film's interfaces are left out.", "known_error": "It usually reads low, and it failed its check on films. For about 55 bulk oxide glasses at room temperature, it gave a median 0.8 of the measured value, and 0.65 to 1.1 for eight in ten. About a quarter of those were measured as diffusivities, which we multiplied by our own heat capacities. For 19 oxide and nitride films the median was 0.8 too, but that range was 0.5 to 1.6, and it predicted the changes between one laboratory's films no better than assuming none. In–Zn and In–Ga–Zn oxides read 0.45 to 0.75, and no oxide of Hf or Zr could be checked. Other temperatures are nearly unchecked, and the cold values can be much lower still, as Si₃N₄'s was at 100 K.", "at_300_k_w_per_m_k": 0.472, "along_x_y_and_z_at_300_k_w_per_m_k": [0.443, 0.54, 0.435], "by_temperature_w_per_m_k": {"100 K": 0.286, "150 K": 0.356, "200 K": 0.406, "250 K": 0.444, "300 K": 0.472, "400 K": 0.509, "500 K": 0.53, "600 K": 0.543}}, "dielectric_response": {"method": "Perturbation theory in r²SCAN+rVV10 by our DFT code, on a shifted 2×2×2 mesh, with the ions' part from the harmonic modes at Γ. One soft mode can dominate that part in a cell.", "known_error": "These weren't themselves checked against measurements. In 356 oxide cells both constants were a median 2% above those of a method in VASP, whose static constant erred by about 25% against measured oxides. That one was 1.6 to 1.8 times too high for five of nine films with much La or Zr, and only 0.4 to 0.6 of the four highest measured constants, those of Nb₂O₅, SrTa₂O₆, LaLuO₃ and a bismuth borate.", "electronic_dielectric_constant": 3.58, "static_dielectric_constant": 14.4, "mean_born_charges_e": {"Ba": 2.87, "O": -2.18, "Ta": 4.99}}, "run_times": ["r²SCAN+rVV10 relaxation, perturbation theory with a field and Allen–Feldman sums in our DFT code (96 atoms): 672 s on 16 vCPUs (AMD EPYC)."]}